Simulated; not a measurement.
{"formula": "Cr2FeAl", "space_group": "Immm", "property": "relaxed structure and formation energy", "method": {"name": "r²SCAN", "program": "dft", "known_error": "On magnetic metals in our tests, it missed measured formation enthalpies by 0.08 eV per atom and volumes by 2% on average. Its competing phases and elements may have used any of our builds. Put on one zero, their energies agreed within 0.13 meV per atom in nine of ten, but about one magnetic run in fifty ended in another state."}, "notes": ["A learned potential took the relaxation's first steps, and DFT finished it. No distortion of lower symmetry was looked for, except any that an order of spins or orbitals brings, so the crystal may be unstable against one.", "The hull is built from a list of measured and predicted phases of these elements, in the same method. Most of those were relaxed by a learned potential and then loosely by DFT, which in a few left the potential's cell as it was.", "In our tests the cohesive energies of 22 transition metals missed by 0.4 eV per atom on average, and a compound carries its elements' errors in proportion.", "The states at the Fermi level are averaged over about 0.1 eV.", "The formation energy is relative to antiferromagnetic bcc Cr, ferromagnetic bcc Fe and fcc Al.", "Our list of phases has no other structure of this formula, so none was compared.", "r²SCAN puts the magnetic metals Cr, Fe and Co too low in energy beside many of their compounds, so one that has been made can seem unstable, most of all where that element is among its competing phases. In our tests, the formation energies of CoSb, Co₂P, Zr₂Co, HfCo₂, FeGe, FeSi and Cr₃Si lay about 0.1 to 0.2 eV per atom above measured ones, but those of Pt's alloys with Cr or Fe (CrPt₃, FePt, FePt₃ and Fe₃Pt) lay about as far below.", "r²SCAN can give a metal moments that are too large, or that the real one lacks, and can choose the wrong order."], "values": {"formation_energy_eV_per_atom": 0.0, "energy_above_hull_meV_per_atom": 156, "cohesive_energy_eV_per_atom": 3.81, "band_gap_eV": 0.0, "states_at_fermi_level_per_eV_per_atom": 0.45, "unenhanced_sommerfeld_coefficient_mJ_per_K2_per_mol_of_atoms": 1.07, "density_g_per_cm3": 6.23, "volume_Å3_per_atom": 12.45, "magnetic_order": "antiferromagnetic", "kind_of_order_is_decided_in_this_method": true, "net_moment_μB_per_formula_unit": 0.0, "dimensions_of_bonding": 3, "is_polar": false, "nearest_neighbours_Å": {"Cr–Cr": 2.48, "Fe–Al": 2.48}, "neighbours": {"Cr": "6 Cr (4 at 2.48 and 2 at 3.03 Å), 4 Fe (2 at 2.51 and 2 at 2.95 Å) and 4 Al (2 at 2.67 and 2 at 2.80 Å)", "Fe": "4 Al at 2.48 Å and 8 Cr (4 at 2.51 and 4 at 2.95 Å)", "Al": "4 Fe at 2.48 Å and 8 Cr (4 at 2.67 and 4 at 2.80 Å)"}, "shortest_distances_of_other_pairs_Å": {"Fe–Fe": 3.03, "Al–Al": 3.03}, "lowest_mixture_of_other_formulas": [{"formula": "Cr4Al", "space_group": "I4/m", "share_of_atoms": 0.625, "formation_energy_eV_per_atom": -0.113, "structure_is_from": "Alexandria"}, {"formula": "Fe2Al", "space_group": "P-3m1", "share_of_atoms": 0.375, "formation_energy_eV_per_atom": -0.227, "structure_is_from": "Alexandria"}], "energy_above_that_mixture_meV_per_atom": 156}, "structure": {"cell": {"a": 3.027, "b": 3.921, "c": 8.391}, "sites": [["Cr", "4i", 0, 0, 0.238], ["Fe", "2b", 0, 0.5, 0.5], ["Al", "2d", 0.5, 0, 0.5]], "relaxed_in": "r²SCAN", "before_relaxation": {"source": "a calculated one from the Alexandria database", "space_group": "Immm", "cell": {"a": 2.873, "b": 3.925, "c": 8.253}, "sites": [["Cr", "4i", 0, 0, 0.242], ["Fe", "2b", 0, 0.5, 0.5], ["Al", "2d", 0.5, 0, 0.5]]}}, "run_times": {"relaxation_and_ground_state": ["The learned potential PET-OMat, first guess at the structure, which DFT may not use (4 atoms): 8 s on 4 vCPUs (Intel Xeon).", "r²SCAN single point, 24 runs: from 4 s (4 atoms, 768 k-points, light settings) to 19 s (8 atoms, 324 k-points, spin-polarised, light settings) on 4 vCPUs, summing to 3.8 min.", "r²SCAN single point, 7 runs (8 atoms, spin-polarised): from 6 s to 17 s (both of those: 880 k-points) on 16 vCPUs, summing to 65 s.", "r²SCAN relaxation, 16 runs: from 7 s (8 atoms, 378 k-points, spin-polarised, 3 steps) to 32 s (4 atoms, 4,320 k-points, spin-polarised, 8 steps) on 16 vCPUs, summing to 4.2 min.", "r²SCAN single point with band energies (8 atoms, 880 k-points, bands at 387 k-points, spin-polarised): 12 s on 16 vCPUs (AMD EPYC).", "Together these used 1.7 vCPU-hours."]}}